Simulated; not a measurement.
{"formula": "Sr3BiP", "space_group": "Pnma", "property": "electric field gradients and quadrupole couplings", "method": {"name": "r²SCAN+rVV10", "program": "dft", "known_error": "In our tests on 74 crystals, 83 quadrupole couplings of various elements lay typically 10% from the measured ones, and within 25% four times in five, though small ones can be far off."}, "notes": ["The gradients are for atoms at rest. Vzz is the tensor's principal value of largest size. A coupling is the size of eQVzz/h, for the isotope's tabulated quadrupole moment Q (Stone, IAEA, INDC(NDS)-0833, 2021, and for Bi arXiv:2503.19488). A site's number counts its element's sites in the structure's order. The gradients are calculated with harder PAW data than usual, which can change the gradients at elements other than Bi by about a tenth.", "Spin–orbit coupling is left out, which can move the gradients at and beside Bi. In our tests it moved some heavy elements' by next to nothing, and Bi's in Bi₂Se₃ by over half.", "The remaining notes are on the crystal's structure and ground state.", "Without spin–orbit coupling, the gap in r²SCAN+rVV10 of a compound of Pb, Bi or Po can be far wider than the real one, as it is in PbTe and Bi₂Te₃.", "With spin–orbit coupling a gap in r²SCAN+rVV10 is usually too narrow, so it needn't be nearer the real one than the gap without."], "caution": "Some of these results are doubtful; see the notes after them.", "structure": {"cell": {"a": 8.311, "b": 11.267, "c": 7.872}, "sites": [["Sr", "4c", 0.043, 0.25, 0.1076], ["Sr", "8d", 0.1959, 0.0546, 0.6923], ["Bi", "4c", 0.4317, 0.25, 0.9802], ["P", "4a", 0, 0, 0]], "relaxed_in": "r²SCAN+rVV10", "starting_structure": "a guess, made by putting other elements into another crystal's structure, and relaxing or resizing it with learned potentials"}, "values": {"sites": {"Sr1": {"Vzz_1e21_V_per_m2": -10.6, "asymmetry": 0.7, "isotope": "87Sr", "quadrupole_coupling_size_MHz": 78.4, "highest_NQR_line_MHz": 12.5}, "Sr2": {"Vzz_1e21_V_per_m2": -10.6, "asymmetry": 0.19, "isotope": "87Sr", "quadrupole_coupling_size_MHz": 78.0, "highest_NQR_line_MHz": 13.0}, "Bi": {"Vzz_1e21_V_per_m2": -11.4, "asymmetry": 0.05, "Vzz_axis": "at 65° to its shortest bond (to Sr)", "isotope": "209Bi", "quadrupole_coupling_size_MHz": 116, "highest_NQR_line_MHz": 19.4}, "P": {"Vzz_1e21_V_per_m2": 1.43, "asymmetry": 0.95}}}, "ground_state": {"method": "r²SCAN+rVV10", "program": "dft", "energy_above_hull_meV_per_atom": 0, "magnetic_order": "none"}, "notes_on_the_results": {"notes": ["Among the atoms of Bi, Vzz lies along 2 different directions.", "By Löwdin's projections, Bi's p orbital along the axis of Vzz holds 1.35 electrons, and the two across it 1.33 each on average. These counts move charge from anions to cations, so they compare only between sites with like neighbours, and to about 0.03 electron. In our tests an imbalance of under 0.2 electron followed the gradient poorly.", "Where the asymmetry is near 1, Vzz's sign and axis say little."]}, "run_times": {"this_property": ["r²SCAN+rVV10 single point with electric field gradients (20 atoms, 72 k-points, 800 eV cutoff): 38 s on 16 vCPUs (AMD EPYC).", "r²SCAN+rVV10 single point (20 atoms, 72 k-points): 24 s on 16 vCPUs (AMD EPYC).", "Together these used 17 vCPU-minutes."]}}